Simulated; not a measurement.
{"formula": "Rb3Cd2CrCl9", "space_group": "C2/m", "property": "effective masses", "method": {"name": "r²SCAN+U+rVV10 without spin–orbit coupling or phonons, as the bare bands' conductivity masses, averaged over each edge's carriers at 300 K", "program": "The DFT code and BoltzTraP2 26.3.1", "known_error": "We have no test on magnets, whose masses depend strongly on the functional and the U."}, "notes": ["A carrier's mass is the harmonic mean over directions.", "The distance to the next band is the least at one k-point, among the states within 0.1 eV of the edge.", "A density-of-states mass is that of one band with both spins which would hold as many carriers.", "The moments are held in their order, which a real crystal may have lost at 300 K. Another order, even of nearly the same energy, can halve or double a heavy mass.", "These masses can depend strongly on the U, and with the same U two codes differed by a quarter in one of our tests. Real carriers in such a crystal may hop as small polarons, which are left out.", "Coordinates of k are in the reciprocal axes of the conventional cell.", "The remaining notes are on the crystal's structure and ground state.", "In our tests on five chlorides and bromides, the gap in r²SCAN with a U was up to 1.5 eV too narrow.", "r²SCAN+U+rVV10 can choose the wrong magnetic order, or give one to a crystal that really has none.", "With a U, an order of the d orbitals can distort a crystal far more than it really does."], "caution": "Some of these results are doubtful; see the notes after them.", "values": {"electron_mass_mₑ": 0.85, "electron_masses_by_direction_mₑ": {"along b": 0.64, "at 2° from the normal to the ab plane": 0.77, "at 2° from a": 1.5}, "electron_density_of_states_mass_mₑ": 0.82, "effective_density_of_conduction_states_at_300_K_per_cm3": 1.8e+19, "conduction_bottom_at": "near k = (0, 0.49, 0.5)", "distance_to_the_next_conduction_band_of_its_spin_eV": 1.91, "distance_to_the_conduction_bottom_of_the_other_spin_eV": 0.49, "hole_mass_mₑ": 1.4, "hole_masses_by_direction_mₑ": {"at 12° from a": 0.65, "along b": 3.2, "at 12° from the normal to the ab plane": 3.5}, "hole_density_of_states_mass_mₑ": 1.0, "effective_density_of_valence_states_at_300_K_per_cm3": 2.7e+19, "valence_top_at": "zone-boundary point k = (0, 0, 0.5)", "distance_to_the_next_valence_band_of_its_spin_eV": 1.2, "distance_to_the_valence_top_of_the_other_spin_eV": 2.36}, "structure": {"cell": {"a": 12.662, "b": 7.162, "c": 8.858, "beta": 90.85}, "sites": [["Rb", "2a", 0, 0, 0], ["Rb", "4i", 0.3301, 0, 0.6773], ["Cd", "4i", 0.3368, 0, 0.1748], ["Cr", "2c", 0, 0, 0.5], ["Cl", "2b", 0, 0.5, 0], ["Cl", "4e", 0.25, 0.25, 0], ["Cl", "4i", 0.1874, 0, 0.3591], ["Cl", "8j", 0.0615, 0.2372, 0.6724]], "relaxed_in": "r²SCAN+U+rVV10 (U = 1 eV on Cr)", "starting_structure": "a calculated one from the Alexandria database"}, "ground_state": {"method": "r²SCAN+U+rVV10", "program": "dft", "energy_above_hull_meV_per_atom": 21, "magnetic_order": "ferromagnetic", "kind_of_order_is_decided_in_this_method": false}, "notes_on_the_results": {"notes": ["HSE06 puts the conduction bottom at Γ, so the electrons' masses may differ from these.", "The gap of these bands, 0.82 eV, is well under HSE06's, 2.09, but HSE06 can overstate the gaps of such compounds, so either may be the nearer.", "The remaining notes are on the crystal's structure and ground state.", "The crystal's relaxation began in space group P-3m1 with 15 atoms in the primitive cell, and didn't keep that symmetry.", "The magnetic order is undecided, since the lowest states are too close to rank with confidence.", "The gap depends on the order: in r²SCAN+U+rVV10 and on the same k-points, another state, with opposed spins and no net moment, has a gap that is 0.17 eV wider."]}, "run_times": {"this_property": ["r²SCAN+U+rVV10 single point with band energies, 5 runs (15 atoms, 120 k-points, spin-polarised): from 30 s (bands at 46 k-points) to 1.7 min (bands at 320 k-points) on 16 vCPUs (Intel Xeon), summing to 6.5 min.", "BoltzTraP2, band interpolation and Boltzmann transport (15 atoms, 3 bands, 513 irreducible k-points): 5 s on 4 vCPUs (AMD EPYC).", "Together these used 1.7 vCPU-hours."]}}